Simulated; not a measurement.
{"formula": "SrMg3(CO3)4", "space_group": "R32", "property": "orbital make-up of the electronic states", "method": {"name": "r²SCAN, with Löwdin's projections of the states", "program": "our DFT code", "known_error": "In our tests on 61 crystals, our DFT code and VASP agreed within 0.05 eV on a centre and 1 point on a share nine times in ten, but another choice of orbitals often changes a share by 10 to 60% of itself, and typically moves a centre by 0.1 eV, or by 0.3 for an early metal's d and 0.7 for a metal's p."}, "notes": ["Our DFT code projects the states on free atoms' orbitals, made orthogonal by Löwdin's method, and our own script averages over energy, so counts and shares are approximate.", "A shell's centre is the mean energy of the middle 80% of its filled states, over all its element's atoms, and its marks are the means around their 10% and 90% points. Its count includes its share of the bonds, so a formally empty shell has one too.", "What a shell has below the lowest energy that is counted, as in the 2s bands of N, O and F, is left out, so its count can be short.", "Energies are from the valence-band top, and states are counted down to −12 eV. A shell may have gaps between its marks, so its centre is a mean and needn't be a level. Weight in a distant band can pull a mark far out, and the centre too.", "The shares of the highest filled and the lowest empty state are means over any states that are degenerate with them. Those within 0.3 eV can differ, since a flatter band nearby can outweigh that state.", "The rest of the states lies in shells that aren't named, such as most elements' outer s, or in no orbital, as between the atoms. Most metals' empty p shells aren't projected on, so their neighbours' counts and shares take in part of that weight.", "The empty d shell of Sr is projected on for the shares, and not for the counts.", "The d shell of Sr is wide enough to take in part of the neighbours' states, so its weight in the filled states can be too high.", "The remaining notes are on the crystal's structure and ground state.", "The gap in r²SCAN is typically 20 to 30% too narrow, by our tests."], "values": {"filled_shells": {"C 2p": {"electrons_per_atom": 1.4, "centre_eV": -6.15, "lower_mark_eV": -7.0, "upper_mark_eV": -5.3}, "O 2p": {"electrons_per_atom": 4.9, "centre_eV": -3.3, "lower_mark_eV": -7.4, "upper_mark_eV": -0.7}}, "shares_within_0.3_eV_of_the_valence_band_top_percent": {"O 2p": 98, "the rest": 1}, "shares_within_0.3_eV_of_the_conduction_band_bottom_percent": {"C 2p": 52, "O 2p": 31, "Sr 4d": 5, "the rest": 12}, "shares_of_the_highest_filled_state_percent": {"O 2p": 99, "the rest": 1}, "shares_of_the_lowest_empty_state_percent": {"C 2p": 51, "O 2p": 24, "Sr 4d": 6, "the rest": 20}}, "structure": {"cell": {"a": 9.576, "c": 7.902}, "sites": [["Sr", "3a", 0, 0, 0], ["Mg", "9d", 0.5466, 0, 0], ["C", "3b", 0, 0, 0.5], ["C", "9e", 0.4517, 0, 0.5], ["O", "9e", 0.5874, 0, 0.5], ["O", "9e", 0.8654, 0, 0.5], ["O", "18f", 0.0124, 0.2131, 0.1899]], "relaxed_in": "r²SCAN", "starting_structure": "a calculated one from the Alexandria database"}, "ground_state": {"method": "r²SCAN", "program": "our DFT code", "energy_above_hull_meV_per_atom": 13, "magnetic_order": "none"}, "run_times": {"this_property": ["Our DFT code, r²SCAN single point with density of states, 2 runs (20 atoms, 5×5×5 k-mesh, 10×10×10 k-mesh for the density of states): 26 to 51 s each on 16 vCPUs (AMD EPYC).", "Of these, the runs added for the analysis of the shells (methods run: r²SCAN) used 14 vCPU-minutes.", "Of these, the runs added for the analysis of the band edges (methods run: r²SCAN) used 6.9 vCPU-minutes.", "A calculation may also rest on runs that weren't added for it."]}}